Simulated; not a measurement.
{"formula": "Eu2MnH6", "space_group": "Fm-3m", "property": "Mössbauer parameters", "of": {"nucleus": "151Eu"}, "method": {"name": "r²SCAN", "program": "dft", "known_error": "In our tests its isomer shifts missed 26 measured ones by 1.3 mm/s on average, of a range of 14."}, "notes": ["The parameters are for atoms at rest. Velocities are for the γ ray of 21.54 keV. The coupling is eQVzz, for the ground level's tabulated quadrupole moment Q of +903 mb (Stone, IAEA, INDC(NDS)-0833, 2021).", "The isomer shift is against EuF₃, from the density at the nucleus by a straight line that is fitted to the measured shifts of 26 sites. It spreads the shifts of Eu(II) about half as widely again as they are measured. For Eu(III) it has held only in oxides and a fluoride. Beside Cl and Br, r²SCAN left that ion partly divalent, and its shift 4 mm/s too low. We haven't compared this nucleus's calculated couplings with measured ones.", "Spin–orbit coupling is left out, which can move the gradients at and beside Eu. In our tests it moved some heavy elements' by next to nothing, and Bi's in Bi₂Se₃ by over half.", "The gradients are those of the magnetic state, whose order, uneven filling of the orbitals or slight distortion can give a site a gradient or an asymmetry that the structure's symmetry forbids.", "The remaining notes are on the crystal's structure and ground state.", "r²SCAN can make the volume of a compound of divalent Eu 5% too small.", "r²SCAN puts europium's filled 4f states too high, so the real gap may be much wider than r²SCAN's.", "r²SCAN can choose the wrong magnetic order, or give one to a crystal that really has none."], "caution": "The crystal's structure or ground state is in some doubt; see the notes after the results.", "structure": {"cell": {"a": 7.296}, "sites": [["Eu", "8c", 0.25, 0.25, 0.25], ["Mn", "4a", 0, 0, 0], ["H", "24e", 0.2288, 0, 0]], "relaxed_in": "r²SCAN", "starting_structure": "a calculated one, made by putting other elements into a structure from the Materials Project or the Crystallography Open Database and relaxing it with the learned potential PET-OMat"}, "values": {"sites": {"Eu": {"isomer_shift_mm_per_s": -9.1, "quadrupole_coupling_mm_per_s": 5.18, "Vzz_1e21_V_per_m2": 4.12, "asymmetry": 0, "Vzz_axis": "along ⟨111⟩"}}}, "ground_state": {"method": "r²SCAN", "program": "dft", "energy_above_hull_meV_per_atom": 0, "magnetic_order": "antiferromagnetic"}, "notes_on_the_results": {"notes": ["No hyperfine field is given, since in our tests at Eu and Gd its contact part was 3 to 8 times the whole measured field.", "The structure's symmetry would allow no gradient at Eu, but the magnetic order, or a distortion too slight to be shown, breaks that symmetry.", "The remaining notes are on the crystal's structure and ground state.", "In its magnetic order, a distortion strains the crystal by up to 0.3% and shifts atoms by up to 0.02 Å, which is averaged out in the structure that is given."]}, "run_times": {"this_property": ["r²SCAN single point with electric field gradients (18 atoms, 512 k-points, spin-polarised): 15 s on 16 vCPUs (Intel Xeon)."]}}